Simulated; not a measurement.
{"formula": "BaRuO3", "space_group": "Cm", "property": "the optical frequencies, with the atoms that move in each", "method": {"name": "lattice dynamics at Γ, starting from the crystal as relaxed in r²SCAN0", "program": "our DFT code", "in_general": "The harmonic frequencies at the zone centre of the primitive cell are calculated in the ground state's own method and magnetic order, for a metal or an insulator. They leave out the longitudinal shift, anharmonicity and the rest of the zone, so they can't show that a crystal is stable. Against 15 or more crystals' measurements, r²SCAN's and HSE06's highest frequency was typically 2 or 3% off, more if soft. Our DFT code gives the force constants, or VASP the forces on displaced atoms, from which our own scripts take them. The scripts impose the crystal's symmetry and the acoustic sum rule, and find the modes."}, "structure": {"cell": {"a": 9.901, "b": 5.773, "c": 7.97, "beta": 114.15}, "sites": [["Ba", "2a", 0, 0, 0], ["Ba", "2a", 0.2145, 0, 0.6593], ["Ba", "2a", 0.4321, 0, 0.3115], ["Ru", "2a", 0.5988, 0, 0.8043], ["Ru", "2a", 0.7199, 0, 0.1575], ["Ru", "2a", 0.8291, 0, 0.509], ["O", "2a", 0.5114, 0, 0.9877], ["O", "2a", 0.6965, 0, 0.6449], ["O", "2a", 0.9258, 0, 0.3305], ["O", "4b", 0.1966, 0.2717, 0.3336], ["O", "4b", 0.2353, 0.2685, 0.9781], ["O", "4b", 0.4578, 0.2569, 0.6646]], "relaxed_in": "r²SCAN0", "starting_structure": "a calculated one from the Materials Project"}, "values": {"lowest_optical_vibration_at_Γ_in_cm⁻¹": null, "highest_vibration_at_Γ_without_the_longitudinal_shift_in_cm⁻¹": null}, "notes_on_the_results": {"notes": ["Optical vibrations: no result. Its electrons found their state only from a start with a U, so the response's own runs could settle in another."]}, "run_times": {"this_calculation": ["Our DFT code, r²SCAN0 relaxation, with its SCF unconverged, 2 runs (15 atoms, 108 k-points, spin-polarised): 2.8 to 6.6 min each on 16 vCPUs."]}}